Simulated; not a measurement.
{"formula": "Bi2O2S", "space_group": "Pnnm", "property": "surface energy and band edges", "of": {"face": "(1 0 0)", "termination": "O, with Bi at 0.13 Å and S at 1.66 Å beneath it as cut"}, "method": {"name": "r²SCAN on a slab, with HSE06 for the band edges that are marked so", "program": "dft", "known_error": "In our tests on ten faces, ionisation energies were on average 0.4 eV off in HSE06 and 0.8 in r²SCAN, and up to 1.1 and 1.7 too low (MgO), and seven faces' affinities 0.3 and 0.4 eV off on average, and up to 0.9 and 1.2; the surface energy is untested."}, "notes": ["The band edges are the crystal's own, and leave out the face's states in the gap.", "The cut isn't flat, but goes round some atoms.", "The slab is bare and stoichiometric. A learned potential (PET-OMat) chose its cut and starting positions, from which r²SCAN relaxed it, with its middle held. A reconstruction may have been missed.", "The remaining notes are on the crystal's structure and ground state.", "Without spin–orbit coupling, the gap in r²SCAN of a compound of Pb, Bi or Po can be far wider than the real one, as it is in PbTe and Bi₂Te₃.", "With spin–orbit coupling a gap in r²SCAN is usually too narrow, so it needn't be nearer the real one than the gap without."], "caution": "Some of these results are doubtful; see the notes after them.", "structure": {"cell": {"a": 3.92, "b": 11.965, "c": 3.849}, "sites": [["Bi", "4g", 0.1111, 0.3556, 0], ["O", "4g", 0.4232, 0.7486, 0], ["S", "2a", 0, 0, 0]], "relaxed_in": "r²SCAN", "starting_structure": "a calculated one from the Materials Project", "slab": {"atoms": 50, "thickness_A": 19.6, "surface_cell": {"a": 3.85, "b": 11.96, "gamma": 90.0}}}, "values": {"surface_energy_J_per_m2": 0.56, "ionisation_energy_eV": 5.15, "electron_affinity_eV": 3.92, "ionisation_energy_hse06_eV": 5.4, "electron_affinity_hse06_eV": 3.82, "gap_at_face_eV": 1.07, "filled_surface_states_above_valence_top_eV": 0.16, "tensile_surface_stress_averaged_over_directions_N_per_m": 0.8, "outer_atoms_move_out_from_slab_middle_A": {"O": -0.1}}, "ground_state": {"method": "r²SCAN", "program": "dft", "energy_above_hull_meV_per_atom": 0, "magnetic_order": "none"}, "notes_on_the_results": {"notes": ["The surface energy isn't converged with thickness: a thinner slab gives 0.64 J/m².", "The surface stress isn't converged with thickness: a thinner slab gives 0.2 N/m.", "The cut breaks 8.7 Bi–O (2.21 to 2.44 Å) bonds per nm², besides 17.4 Bi–S (3.53 Å) contacts, for the two new faces together.", "The values leave out spin–orbit coupling, which takes the crystal's gap from 1.23 to 0.92 eV, and can move both band edges."]}, "run_times": {"this_property": ["The learned potential PET-OMat, first guess at the structure, which DFT may not use (10 atoms): 11 s on 4 vCPUs (Intel Xeon).", "The learned potential PET-OMat, screening and relaxations of candidate slabs, 3 runs (at most 128 atoms): from 45 s (1 face) to 4.1 min (13 faces) on 16 vCPUs, summing to 5.7 min.", "r²SCAN relaxation in a fixed cell, 7 runs (cell with vacuum): from 55 s (40 atoms, 15 k-points, 6 steps) to 6.3 min (50 atoms, 10 k-points, 12 steps) on 16 vCPUs (AMD EPYC), summing to 16 min.", "r²SCAN single point, 9 runs: from 4 s (10 atoms, 84 k-points) to 44 s (30 atoms, 12 k-points, cell with vacuum) on 4 vCPUs (AMD EPYC), summing to 2.6 min.", "r²SCAN single point, 4 runs (cell with vacuum): from 13 s (30 atoms, 12 k-points) to 32 s (50 atoms, 12 k-points) on 16 vCPUs (AMD EPYC), summing to 84 s.", "r²SCAN single point with band energies, 3 runs (cell with vacuum): from 56 s to 2.1 min (both of those: 50 atoms, 12 k-points, bands at 21 k-points) on 16 vCPUs (AMD EPYC), summing to 4.5 min.", "r²SCAN single point with band energies, 2 runs (10 atoms, bands at 1 k-point): 3 s (36 k-points) and 4 s (96 k-points) on 4 vCPUs (AMD EPYC).", "HSE06 single point with band energies (10 atoms, 96 k-points, bands at 1 k-point): 72 s on 16 vCPUs (Intel Xeon).", "HSE06 single point, 3 runs (cell with vacuum): from 88 s (20 atoms, 8 k-points) to 4.2 min (30 atoms, 8 k-points) on 16 vCPUs (AMD EPYC), summing to 7.9 min.", "Together these used 10 vCPU-hours.", "These runs were for 4 cuts of its faces together."]}}